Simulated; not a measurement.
{"formula": "CuCo2(PO4)2", "space_group": "P-1", "property": "lattice thermal conductivity", "of": {"temperature_K": 300}, "method": {"name": "the phonons' Boltzmann equation with three-phonon, four-phonon and isotope scattering but none by spins, and wave-like tunnelling between branches, on forces from r²SCAN+U", "program": "The DFT code, phono3py 4.13 and FourPhonon 1.3, with our own scripts for the force constants", "known_error": "In our test of r²SCAN near 300 K on 44 crystals that are bonded in three dimensions, it lay typically 13% above single crystals' measured values and 50% above polycrystals', and one in ten was off by a factor of 2. None of those was a metal or a magnet, or held hydrogen."}, "notes": ["The crystal is taken as perfectly ordered, and any mixing of its elements on one kind of site, as in a solid solution, would usually lower the conductivity, and greatly if their masses differ widely.", "The conductivity is a mean over directions, for the perfect lattice as it is at 0 K, whether or not that survives to this temperature.", "The force constants were fitted to the forces in 70 randomly displaced supercells, with Born charges found by perturbation theory with PBEsol+U, on the crystal as relaxed in that, with a U of 3.32 eV on Co and 7 eV on Cu.", "The forces are those of the antiferromagnetic state that was calculated, at 0 K. Heat that the spins carry is left out, and so is their scattering of phonons. That scattering would lower the lattice's part, above all where the spins are disordered. In our test at 300 K, MnF₂, MnO and MnTe, and NiO and Fe₂O₃ with a U, came out at 0.7 to 1.4 times their measured conductivities, but Cr₂O₃ at 3.4 times.", "The strongest bonds set the cubic forces' share, which says little of a loosely held atom.", "The carriers' medians are weighted by the heat that each mode carries, and that of the free path needn't be the product of the other two. These medians follow whichever modes still carry the heat, so more scattering can raise them.", "Branches are counted from the lowest at each wavevector.", "The phonons' mesh has 693 wavevectors, and a listed mode's share of the heat is that of all its equivalent wavevectors together. The modes nearest Γ also stand for the longer waves that the mesh misses, so their shares, and those of the lowest frequencies, depend on the mesh.", "Tunnelling between branches is in the conductivity, and is left out of the shares of the heat and of the medians.", "An element's sites are numbered in the order in which the structure lists them.", "The heat capacity and the diffusivity too are the vibrations' alone.", "Wavevectors q are in the reciprocal axes of the conventional cell.", "The remaining notes are on the crystal's structure and ground state.", "r²SCAN+U can choose the wrong magnetic order, or give one to a crystal that really has none."], "caution": "Some of these results are doubtful; see the notes after them.", "values": {"conductivity_W_per_m_K": 9.4, "conductivity_by_axis_W_per_m_K": {"a": 11, "b": 9.8, "c": 8.3}, "principal_conductivities_W_per_m_K": [7.1, 9.6, 12], "isotopically_pure_conductivity_W_per_m_K": 9.4, "conductivity_in_100_nm_grains_W_per_m_K": 5.7, "conductivity_by_axis_within_one_100_nm_grain_W_per_m_K": {"a": 6.5, "b": 5.8, "c": 5.2}, "frequency_below_which_heat_is_carried_in_100_nm_grains_cm-1": {"50%": 85, "90%": 189}, "percent_of_heat_by_the_lowest_three_branches_in_100_nm_grains": 72, "lattice_thermal_diffusivity_mm2_per_s": 3.8, "isochoric_heat_capacity_MJ_per_m3_K": 2.5, "heat_carriers": {"median_free_path_nm": 56, "median_speed_km_per_s": 3.0, "median_lifetime_ps": 14, "percent_of_heat_capacity_that_carries_half_the_heat": 0.92}, "frequency_below_which_heat_is_carried_cm-1": {"50%": 64, "90%": 160}, "percent_of_heat_by_frequency_cm-1": {"0 to 25": 11, "25 to 50": 25, "50 to 75": 23, "75 to 100": 17, "100 to 125": 8, "125 to 150": 5, "150 to 175": 3, "175 to 200": 3, "200 to 225": 1, "over 225": 4}, "percent_of_heat_by_branch": {"1": 32, "2": 30, "3": 21, "4": 3, "5": 2, "6": 2, "7 to 39": 10}, "modes_that_carry_the_most_heat": [{"branch": 2, "at": "q = (0, 0, 1/7)", "equivalent_wavevectors": 2, "frequency_cm-1": 28, "speed_km_per_s": 4.0, "lifetime_ps": 97, "percent_of_heat": 2.7}, {"branch": 1, "at": "q = (0, 1/9, 0)", "equivalent_wavevectors": 2, "frequency_cm-1": 25, "speed_km_per_s": 3.1, "lifetime_ps": 120, "percent_of_heat": 2.0}, {"branch": 3, "at": "q = (1/11, 0, 0)", "equivalent_wavevectors": 2, "frequency_cm-1": 47, "speed_km_per_s": 7.1, "lifetime_ps": 26, "percent_of_heat": 1.9}, {"branch": 2, "at": "q = (1/11, 0, 0)", "equivalent_wavevectors": 2, "frequency_cm-1": 23, "speed_km_per_s": 3.4, "lifetime_ps": 110, "percent_of_heat": 1.9}, {"branch": 1, "at": "q = (0, 0, 1/7)", "equivalent_wavevectors": 2, "frequency_cm-1": 20, "speed_km_per_s": 2.8, "lifetime_ps": 140, "percent_of_heat": 1.8}, {"branch": 1, "at": "q = (1/11, 0, 0)", "equivalent_wavevectors": 2, "frequency_cm-1": 19, "speed_km_per_s": 3.1, "lifetime_ps": 130, "percent_of_heat": 1.8}, {"branch": 3, "at": "q = (1/11, 1/9, 0)", "equivalent_wavevectors": 2, "frequency_cm-1": 50, "speed_km_per_s": 5.9, "lifetime_ps": 30, "percent_of_heat": 1.7}, {"branch": 1, "at": "q = (1/11, 1/9, 0)", "equivalent_wavevectors": 2, "frequency_cm-1": 22, "speed_km_per_s": 2.7, "lifetime_ps": 140, "percent_of_heat": 1.6}], "heat_capacity_weighted_anharmonic_linewidth_percent_of_frequency": 1.6, "cubic_forces_at_classical_thermal_displacements_percent_of_harmonic": 14, "four_phonon_percent_of_heat_carrying_phonons_scattering": 6, "tunnelling_percent_of_conductivity": 3}, "structure": {"cell": {"a": 4.819, "b": 5.241, "c": 6.482, "alpha": 72.38, "beta": 86.6, "gamma": 68.45}, "sites": [["Cu", "1a", 0, 0, 0], ["Co", "2i", 0.289, 0.2486, 0.3171], ["P", "2i", 0.3608, 0.3522, 0.782], ["O", "2i", 0.1546, 0.6584, 0.6684], ["O", "2i", 0.2361, 0.2242, -0.0022], ["O", "2i", 0.3281, 0.6442, 0.1687], ["O", "2i", 0.3969, 0.1552, 0.638]], "relaxed_in": "r²SCAN+U (U = 2.3 eV on Co)", "starting_structure": "a calculated one from the Open Quantum Materials Database"}, "ground_state": {"method": "r²SCAN+U", "program": "dft", "energy_above_hull_meV_per_atom": 0, "magnetic_order": "antiferromagnetic", "kind_of_order_is_decided_in_this_method": false}, "notes_on_the_results": {"notes": ["Those differ slightly, which adds to the error of any difference between the runs, and can by itself fail a check.", "The direction of the lowest principal value lies 24° from the normal to a and b.", "The conductivity would be 7% higher without four-phonon scattering, and 1% lower in the relaxation-time approximation.", "Our own correction for the longest sound waves, which phono3py's mesh samples poorly, gives 14% of the conductivity.", "The grains' walls are taken to scatter every phonon. The conductivity in grains includes 0.25 W/(m K) of tunnelling, which was calculated again with the walls' scattering added to the modes' widths. The values by axis within one grain include tunnelling.", "By the fitted force constants, the lowest optical mode at Γ is 118 cm⁻¹, with 45% of its kinetic energy on O (22% on O1 and 18% on O4), 45% on Co and 10% on P; and the lowest mode of the waves that double the cell, at q = (0, 0, 1/2), is 58 cm⁻¹, with 35% of its kinetic energy on Co, 29% on O (10% on O2), 21% on Cu and 15% on P. A mode can be low because its atoms are heavy, so these shares needn't show which atom is held most loosely.", "A separate calculation of its harmonic spectrum, by frozen waves, found no imaginary mode at its own wavevectors.", "The remaining notes are on the crystal's structure and ground state.", "The magnetic order is undecided, since the lowest states are too close to rank with confidence.", "The crystal has moments on Cu, which has no U, and in our tests on such compounds the gap in r²SCAN+U was typically a third of HSE06's."]}, "run_times": {"this_property": ["Drawing of randomly displaced supercells: 3 s on 4 vCPUs (AMD EPYC).", "r²SCAN+U single point, 73 runs (spin-polarised): from 33 s (78 atoms, 2×2×2 k-mesh) to 5.1 min (130 atoms, 12 k-points) on 16 vCPUs, summing to 2.6 h.", "r²SCAN+U single point, with its SCF unconverged (78 atoms, 12 k-points, spin-polarised): 18 min on 16 vCPUs (AMD EPYC).", "r²SCAN+U single point (78 atoms, 12 k-points, spin-polarised): 16 min on 32 vCPUs (AMD EPYC).", "PBEsol+U single point, 3 runs (26 atoms, spin-polarised): from 11 s (40 k-points) to 17 s (160 k-points) on 16 vCPUs (AMD EPYC), summing to 41 s.", "PBEsol+U search for the lowest filling of the orbitals (26 atoms, 12 k-points, spin-polarised, light settings): 67 s on 4 vCPUs (AMD EPYC).", "PBEsol+U relaxation (26 atoms, 40 k-points, spin-polarised, 6 steps): 21 s on 16 vCPUs (AMD EPYC).", "PBEsol+U single point with band energies, 3 runs (26 atoms, 160 k-points, spin-polarised): from 31 s (bands at 60 k-points) to 50 s (bands at 158 k-points) on 16 vCPUs (AMD EPYC), summing to 1.9 min.", "PBEsol+U DFPT permittivity and Born charges with their ground state (26 atoms, 60 k-points, 144-point k-mesh for the field's response in a reduced basis, spin-polarised): 9.3 min on 16 vCPUs (AMD EPYC).", "phono3py and FourPhonon, phonon Boltzmann transport with three-phonon scattering and randomly sampled four-phonon processes, after a fit of force constants to given forces (13 atoms, 693 three-phonon q-points): 24 min on 16 vCPUs (AMD EPYC).", "Together these used 65 vCPU-hours."]}}